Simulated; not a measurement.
{"formula": "LaAu2Al4Si", "space_group": "P4/nmm", "property": "Mössbauer parameters", "of": {"nucleus": "197Au"}, "method": {"name": "r²SCAN", "program": "dft", "known_error": "Those of linear gold(I) were 11 to 38% too small, and those of square-planar gold(III) up to 1.9 mm/s off, most of all where the measured one is near zero."}, "notes": ["Spin–orbit coupling is left out, which can move the gradients at and beside Au. In our tests it moved some heavy elements' by next to nothing, and Bi's in Bi₂Se₃ by over half.", "The line was fitted to shifts from −1.47 to +2.45 mm/s, so one outside that range may be further off."], "caution": "Some of these results are doubtful; see the notes after them.", "values": {"sites": {"Au1": {"isomer_shift_mm_per_s": null, "quadrupole_splitting_mm_per_s": 0.93, "Vzz_1e21_V_per_m2": 8.77, "asymmetry": 0, "Vzz_axis": "along c"}, "Au2": {"isomer_shift_mm_per_s": null, "quadrupole_splitting_mm_per_s": -0.16, "Vzz_1e21_V_per_m2": -1.52, "asymmetry": 0, "Vzz_axis": "along c (towards a neighbouring Si)"}}}, "structure": {"origin_choice": 2, "cell": {"a": 6.103, "c": 8.241}, "sites": [["La", "2a", 0.75, 0.25, 0], ["Au", "2b", 0.75, 0.25, 0.5], ["Au", "2c", 0.25, 0.25, 0.1523], ["Al", "8j", -0.0006, -0.0006, 0.6763], ["Si", "2c", 0.25, 0.25, 0.8516]], "relaxed_in": "r²SCAN", "starting_structure": "a calculated one from the Open Quantum Materials Database"}, "ground_state": {"method": "r²SCAN", "program": "dft", "energy_above_hull_meV_per_atom": 0, "magnetic_order": "none"}, "notes_on_the_results": {"notes": ["The parameters are for atoms at rest. Velocities are for the γ ray of 77.3 keV. The splitting has the sign of eQVzz, for the ground level's tabulated quadrupole moment Q of +547 mb (Stone, IAEA, INDC(NDS)-0833, 2021). A site's number counts its element's sites in the structure's order.", "At Au1 the isomer shift comes out as +5.29 mm/s.", "At Au2 the isomer shift comes out as +4.91 mm/s.", "At Au2, a coarser mesh of k-points changes the quadrupole splitting by 0.02 mm/s.", "By Löwdin's projections in the DFT code, Au1's d orbitals hold 9.49 electrons, and dxy + dx²−y² − (dxz + dyz)/2 − dz² is −0.02, with z along the axis of Vzz; Au2's d orbitals hold 9.51 electrons, and dxy + dx²−y² − (dxz + dyz)/2 − dz² is +0.01, with z along the axis of Vzz. These counts move charge from anions to cations, so they compare only between sites with like neighbours, and to about 0.03 electron. A positive imbalance makes Vzz more positive, but uneven p orbitals, which aren't counted, often outweigh it.", "The isomer shift is against a source in Pt, from the density at the nucleus by a straight line that is fitted to the measured shifts of 12 sites. It misses those by nearly a fifth of their range, so the shift isn't given as a value."]}, "run_times": {"this_property": ["r²SCAN single point with electric field gradients (16 atoms, 640 k-points): 1.9 min on 4 vCPUs (Intel Xeon).", "r²SCAN single point with electric field gradients on a coarser k-mesh as a check (16 atoms, 294 k-points): 62 s on 4 vCPUs (Intel Xeon).", "r²SCAN single point (16 atoms, 294 k-points): 34 s on 4 vCPUs (AMD EPYC).", "Together these used 14 vCPU-minutes."]}}